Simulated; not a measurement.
{"formula": "La5Sn3Se", "space_group": "P6_3/mcm", "property": "relaxed structure and formation energy", "method": {"name": "r²SCAN", "program": "dft", "known_error": "On alloys and other crystals with few anions or none in our tests, it missed measured formation enthalpies by 0.05 eV per atom and volumes by 1.5% on average. Its competing phases and elements may have used any of our builds. Put on one zero, their energies agreed within 0.13 meV per atom in nine of ten, but about one magnetic run in fifty ended in another state."}, "notes": ["A learned potential took the relaxation's first steps, and DFT finished it. No distortion of lower symmetry was looked for, except any that an order of spins or orbitals brings, so the crystal may be unstable against one.", "The values with spin–orbit coupling rest on a further run, with no atom moved and the spins started along c. All the others leave it out.", "The hull is built from a list of measured and predicted phases of these elements, in the same method. Most of those were relaxed by a learned potential and then loosely by DFT, which in a few left the potential's cell as it was.", "The states at the Fermi level are averaged over about 0.1 eV.", "A label such as La1 counts that element's sites, in the structure's order.", "The formation energy is relative to double hcp La, grey Sn and trigonal Se.", "Our list of phases has no other structure of this formula, so none was compared."], "caution": "Some of these results are doubtful; see the notes after them.", "values": {"formation_energy_eV_per_atom": -1.235, "energy_above_hull_meV_per_atom": 0, "cohesive_energy_eV_per_atom": 4.79, "band_gap_eV": 0.0, "states_at_fermi_level_per_eV_per_atom": 0.47, "unenhanced_sommerfeld_coefficient_mJ_per_K2_per_mol_of_atoms": 1.1, "density_g_per_cm3": 6.46, "volume_Å3_per_atom": 32.24, "magnetic_order": "ferromagnetic", "kind_of_order_is_decided_in_this_method": true, "net_moment_μB_per_formula_unit": 0.96, "formation_energy_with_spin_orbit_eV_per_atom": -1.238, "band_gap_with_spin_orbit_eV": 0.0, "states_at_fermi_level_with_spin_orbit_per_eV_per_atom": 0.47, "dimensions_of_bonding": 3, "is_polar": false, "nearest_neighbours_Å": {"La–Se": 3.02, "La–Sn": 3.34}, "neighbours": {"La1": "6 Sn at 3.47 Å and 8 La (2 at 3.60 and 6 at 4.09 Å)", "La2": "2 Se at 3.02 Å (73° apart), 5 Sn (2 at 3.34, 1 at 3.41 and 2 at 3.86 Å) and 6 La (4 at 4.09 and 2 at 4.21 Å)", "Sn": "9 La at 3.34 to 3.86 Å", "Se": "6 La at 3.02 Å [SeLa₆ octahedron]"}, "lowest_mixture_of_other_formulas": [{"formula": "La4Sn3", "space_group": "I-43d", "share_of_atoms": 0.778, "formation_energy_eV_per_atom": -0.931, "structure_is_by_analogy": true}, {"formula": "LaSe", "space_group": "Fm-3m", "share_of_atoms": 0.222, "formation_energy_eV_per_atom": -2.256, "structure_is_from": "the Materials Project"}], "energy_above_that_mixture_meV_per_atom": -10}, "structure": {"cell": {"a": 9.644, "c": 7.205}, "sites": [["La", "4d", "1/3", "2/3", 0], ["La", "6g", 0.252, 0, 0.25], ["Sn", "6g", 0.6055, 0, 0.25], ["Se", "2b", 0, 0, 0]], "relaxed_in": "r²SCAN", "before_relaxation": {"source": "a guess, made by putting other elements into another crystal's structure, and relaxing or resizing it with learned potentials", "space_group": "P6_3/mcm", "cell": {"a": 9.644, "c": 7.149}, "sites": [["La", "4d", "1/3", "2/3", 0], ["La", "6g", 0.2517, 0, 0.25], ["Sn", "6g", 0.6019, 0, 0.25], ["Se", "2b", 0, 0, 0]]}}, "notes_on_the_results": {"notes": ["The relaxed crystal is itself among the listed phases, one built by analogy with a form of La₅Pb₃Se.", "DFT often gives a metal weak moments that the real one lacks, so this one's may not be real."]}, "run_times": {"relaxation_and_ground_state": ["The learned potential PET-MAD, first guess at the structure, which DFT may not use (18 atoms): 16 s on 4 vCPUs (AMD EPYC).", "r²SCAN single point, 3 runs (18 atoms): from 19 s (96 k-points, light settings) to 43 s (36 k-points, spin-polarised) on 4 vCPUs (AMD EPYC), summing to 97 s.", "r²SCAN single point, 13 runs (spin-polarised): from 19 s (18 atoms, 96 k-points, light settings) to 89 s (36 atoms, 48 k-points, light settings) on 16 vCPUs (AMD EPYC), summing to 11 min.", "r²SCAN relaxation (18 atoms, 96 k-points, spin-polarised, 5 steps): 41 s on 16 vCPUs (AMD EPYC).", "r²SCAN single point with band energies (18 atoms, 175 k-points, bands at 64 k-points, spin-polarised): 76 s on 16 vCPUs (AMD EPYC).", "r²SCAN single point with density of states (18 atoms, 36 k-points, 288-point k-mesh for the density of states, spin-polarised): 43 s on 16 vCPUs (AMD EPYC).", "r²SCAN+SOC single point with density of states (18 atoms, 36 k-points, 288-point k-mesh for the density of states): 1.9 min on 16 vCPUs (AMD EPYC).", "Together these used 4.3 vCPU-hours."]}}